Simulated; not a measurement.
{"formula": "CsRbCN2", "space_group": "Cm", "property": "refractive index and optical absorption", "method": {"name": "r²SCAN by independent particles, moved to HSE06's gap, without excitons, local fields, phonons or spin–orbit coupling", "program": "dft", "known_error": "In our tests on 54 crystals with direct gaps over 1.2 eV, it missed the refractive index measured below the gap by 3% on average, while Abbe numbers were about a quarter too high, and absorption near the edge was often only half the measured."}, "notes": ["Local fields, which are strong in a molecule or a molecular ion, would lower the index most along its bonds, and can halve the birefringence.", "The onsets share the error of HSE06's gap. In our tests on 150 semiconductors to which it gave 1 to 4 eV, HSE06 missed the measured gap by 0.3 eV on average, and was up to about 1 eV too narrow in ionic ones.", "The remaining notes are on the crystal's structure and ground state.", "The gap in r²SCAN is typically 20 to 30% too narrow, by our tests."], "structure": {"cell": {"a": 6.283, "b": 6.169, "c": 6.134, "beta": 108.14}, "sites": [["Cs", "2a", 0, 0, 0], ["Rb", "2a", 0.3581, 0, 0.578], ["C", "2a", 0.6714, 0, 0.2892], ["N", "2a", 0.5221, 0, 0.1021], ["N", "2a", 0.8219, 0, 0.4763]], "relaxed_in": "r²SCAN", "starting_structure": "a calculated one from the Open Quantum Materials Database"}, "values": {"refractive_index_at_long_wavelengths": 1.75, "electronic_permittivity": 3.06, "refractive_index_at_589_nm": 1.79, "refractive_index_at_589_nm_by_polarisation": {"along b": 1.64, "at 27° from a": 1.66, "at 45° from c": 2.04}, "birefringence_at_long_wavelengths": 0.361, "birefringence_at_589_nm": 0.403, "abbe_number": 28, "onset_of_direct_absorption_at_1_per_μm_eV": 4.43, "onset_above_band_gap_eV": 0.48, "onset_of_direct_absorption_at_10_per_μm_eV": 4.97, "direct_absorption_at_589_nm_per_μm": 0, "efficiency_of_an_ideal_solar_cell_0.5_μm_thick_by_direct_absorption_percent": 0.0}, "ground_state": {"method": "r²SCAN", "program": "dft", "energy_above_hull_meV_per_atom": 13, "magnetic_order": "none"}, "notes_on_the_results": {"notes": ["Every transition is moved up by 0.66 eV, which makes the least direct gap 4.03 eV, as in HSE06. The band gap in HSE06 is 3.94 eV, and without phonons nothing is absorbed between the two.", "The transition across r²SCAN's least direct gap, at Γ, is forbidden or nearly so: its Kane energy 2|p|²/m is under 0.01 eV. No transition at that point up to 3.0 eV higher has a mean Kane energy of 1 eV.", "Direct absorption that is under 1 per μm, but can still matter in a thick piece, begins at the least direct gap of 4.03 eV.", "Some polarisation reaches 1 per μm at 4.39 eV, and at 4.70 eV all of them do, a spread of 0.31 eV. The first polarisation lies at 45° from a and the last at 26° from c, 89° apart.", "Up to 11 eV, the mean ε₂, smoothed by 0.1 eV, has peaks of 2.9 at 5.2 eV, 2.6 at 6.8 eV and 3.1 at 7.7 eV."]}, "run_times": {"this_property": ["HSE06 single point with band energies (5 atoms, 45 k-points, bands at 3 k-points): 14 s on 16 vCPUs (Intel Xeon).", "r²SCAN single point with independent-particle optics (5 atoms, 144 k-points, 72-point k-mesh for the optics, 38 bands, k·p interpolation between the k-points): 26 s on 4 vCPUs (Intel Xeon).", "r²SCAN single point with independent-particle optics (5 atoms, 144 k-points, 1 k-point for the optics, 11 empty bands): 14 s on 4 vCPUs (Intel Xeon).", "Together these used 6.4 vCPU-minutes."]}}